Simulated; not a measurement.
{"formula": "NaScF4", "space_group": "P3_1", "property": "orbital make-up of the electronic states", "method": {"name": "r²SCAN, with Löwdin's projections of the states", "program": "our DFT code", "known_error": "In our tests on 61 crystals, our DFT code and VASP agreed within 0.05 eV on a centre and 1 point on a share nine times in ten, but another choice of orbitals often changes a share by 10 to 60% of itself, and typically moves a centre by 0.1 eV, or by 0.3 for an early metal's d and 0.7 for a metal's p."}, "notes": ["Our DFT code projects the states on free atoms' orbitals, made orthogonal by Löwdin's method, and our own script averages over energy, so counts and shares are approximate.", "A shell's centre is the mean energy of the middle 80% of its filled states, over all its element's atoms, and its marks are the means around their 10% and 90% points. Its count includes its share of the bonds, so a formally empty shell has one too.", "What a shell has below the lowest energy that is counted, as in the 2s bands of N, O and F, is left out, so its count can be short.", "Energies are from the valence-band top, and states are counted down to −12 eV. A shell may have gaps between its marks, so its centre is a mean and needn't be a level. Weight in a distant band can pull a mark far out, and the centre too.", "The shares of the highest filled and the lowest empty state are means over any states that are degenerate with them. Those within 0.3 eV can differ, since a flatter band nearby can outweigh that state.", "The rest of the states lies in shells that aren't named, such as most elements' outer s, or in no orbital, as between the atoms. Most metals' empty p shells aren't projected on, so their neighbours' counts and shares take in part of that weight.", "The d shell of Sc is wide enough to take in part of the neighbours' states, so its weight in the filled states can be too high.", "The remaining notes are on the crystal's structure and ground state.", "The gap of a halide in r²SCAN is typically 25 to 35% too narrow, by our tests."], "values": {"filled_shells": {"Sc 3d": {"electrons_per_atom": 1.0, "centre_eV": -2.27, "lower_mark_eV": -3.1, "upper_mark_eV": -0.9}, "F 2p": {"electrons_per_atom": 5.6, "centre_eV": -1.39, "lower_mark_eV": -2.8, "upper_mark_eV": -0.3}}, "shares_within_0.3_eV_of_the_valence_band_top_percent": {"F 2p": 99, "Sc 3d": 1, "the rest": 1}, "shares_within_0.3_eV_of_the_conduction_band_bottom_percent": {"Sc 3d": 92, "F 2p": 6, "the rest": 2}, "shares_of_the_highest_filled_state_percent": {"F 2p": 99, "Sc 3d": 1, "the rest": 1}, "shares_of_the_lowest_empty_state_percent": {"Sc 3d": 95, "F 2p": 3, "the rest": 1}}, "structure": {"cell": {"a": 7.469, "c": 9.236}, "sites": [["Na", "3a", 0.0077, 0.1711, 0], ["Na", "3a", 0.1621, 0.499, 0.6997], ["Sc", "3a", 0.0339, 0.6934, 0.0247], ["Sc", "3a", 0.5002, 0.1514, 0.0307], ["F", "3a", 0.018, 0.241, 0.2468], ["F", "3a", 0.1451, 0.462, 0.4539], ["F", "3a", 0.1659, 0.5308, 0.9488], ["F", "3a", 0.1761, 0.0394, 0.4133], ["F", "3a", 0.3423, 0.2554, 0.1505], ["F", "3a", 0.3757, 0.3668, 0.5901], ["F", "3a", 0.498, 0.3708, 0.8939], ["F", "3a", 0.6017, 0.3947, 0.374]], "relaxed_in": "r²SCAN", "starting_structure": "a calculated one from the Materials Cloud three-dimensional crystals database, as copied in the data set Massive Atomic Diversity"}, "ground_state": {"method": "r²SCAN", "program": "our DFT code", "energy_above_hull_meV_per_atom": 6, "magnetic_order": "none"}, "notes_on_the_results": {"notes": ["The remaining notes are on the crystal's structure and ground state.", "The crystal lies 6 meV per atom above another structure of this formula, in space group P3_1 too but with its atoms arranged differently."]}, "run_times": {"this_property": ["Our DFT code, r²SCAN single point with density of states (36 atoms, 48 k-points, 486-point k-mesh for the density of states): 93 s on 16 vCPUs (AMD EPYC)."]}}